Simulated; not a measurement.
{"formula": "YbZnF4", "space_group": "P2_1/c", "property": "relaxed structure and formation energy", "method": {"name": "r²SCAN", "program": "dft", "known_error": "On oxides and halides in our tests, it missed measured formation enthalpies by 0.07 eV per atom and volumes by 1% on average. Its competing phases and elements may have used any of our builds. Put on one zero, their energies agreed within 0.13 meV per atom in nine of ten, but about one magnetic run in fifty ended in another state."}, "notes": ["DFT took every step of the relaxation. No distortion of lower symmetry was looked for, except any that an order of spins or orbitals brings, so the crystal may be unstable against one.", "The values with spin–orbit coupling rest on a further run, with no atom moved and the spins started along c. All the others leave it out.", "The hull is built from a list of measured and predicted phases of these elements, in the same method. Most of those were relaxed by a learned potential and then loosely by DFT, which in a few left the potential's cell as it was.", "The states at the Fermi level are averaged over about 0.1 eV.", "A label such as F1 counts that element's sites, in the structure's order.", "The formation energy is relative to fcc Yb, hcp Zn and F₂ molecules.", "r²SCAN binds trivalent Yb too weakly, by about 0.6 eV for each Yb atom beyond its usual error, and divalent YbCl₂ by 0.4, in our tests against measurement. It also puts Yb's filled 4f levels too high, which narrows the gap of a compound of divalent Yb or closes it.", "r²SCAN can give a metal moments that are too large, or that the real one lacks, and can choose the wrong order."], "caution": "Some of these results are doubtful; see the notes after them.", "structure": {"cell": {"a": 6.572, "b": 6.785, "c": 7.841, "beta": 120.34}, "sites": [["Yb", "4e", 0.1867, 0.1288, 0.4183], ["Zn", "4e", 0.3641, 0.6157, 0.5832], ["F", "4e", 0.0862, 0.0315, 0.8651], ["F", "4e", 0.1464, 0.6556, 0.0478], ["F", "4e", 0.3206, 0.2408, 0.2255], ["F", "4e", 0.3952, 0.6221, 0.8624]], "relaxed_in": "r²SCAN", "before_relaxation": {"source": "a guess, made by putting other elements into another crystal's structure, and relaxing or resizing it with learned potentials", "space_group": "P2_1/c", "cell": {"a": 6.589, "b": 7.008, "c": 8.081, "beta": 123.51}, "sites": [["Yb", "4e", 0.1918, 0.1306, 0.4256], ["Zn", "4e", 0.3566, 0.6115, 0.5864], ["F", "4e", 0.0768, 0.0362, 0.8689], ["F", "4e", 0.1476, 0.6502, 0.044], ["F", "4e", 0.3227, 0.2451, 0.24], ["F", "4e", 0.3958, 0.6058, 0.8532]]}}, "values": {"formation_energy_eV_per_atom": -3.285, "energy_above_hull_meV_per_atom": 112, "cohesive_energy_eV_per_atom": 4.45, "band_gap_eV": 0.0, "states_at_fermi_level_per_eV_per_atom": 0.93, "unenhanced_sommerfeld_coefficient_mJ_per_K2_per_mol_of_atoms": 2.19, "density_g_per_cm3": 6.92, "volume_Å3_per_atom": 12.57, "magnetic_order": "antiferromagnetic", "kind_of_order_is_decided_in_this_method": true, "net_moment_μB_per_formula_unit": 0.0, "formation_energy_with_spin_orbit_eV_per_atom": -3.292, "band_gap_with_spin_orbit_eV": 0.0, "states_at_fermi_level_with_spin_orbit_per_eV_per_atom": 0.92, "dimensions_of_bonding": 3, "is_polar": false, "nearest_neighbours_Å": {"Zn–F": 2.03, "Yb–F": 2.23}, "neighbours": {"Yb": "8 F at 2.23 to 2.39 Å", "Zn": "5 F (2 at 2.03, 2 at 2.09 and 1 at 2.56 Å) [1 more F at 2.74 Å]", "F1": "1 Zn at 2.03 Å and 2 Yb at 2.30 and 2.38 Å", "F2": "1 Zn at 2.03 Å and 2 Yb at 2.26 and 2.34 Å", "F3": "1 Zn at 2.09 Å and 2 Yb at 2.23 and 2.28 Å", "F4": "2 Zn at 2.09 and 2.56 Å and 2 Yb at 2.36 and 2.39 Å"}, "shortest_distances_of_other_pairs_Å": {"Zn–Zn": 3.12, "Yb–Zn": 3.43, "Yb–Yb": 3.73}, "lowest_mixture_of_other_formulas": [{"formula": "YbF3", "space_group": "Pnma", "share_of_atoms": 0.667, "formation_energy_eV_per_atom": -4.123, "structure_is_from": "the Materials Project"}, {"formula": "ZnF2", "space_group": "P4_2/mnm", "share_of_atoms": 0.25, "formation_energy_eV_per_atom": -2.591, "structure_is_from": "the Materials Project"}, {"formula": "Zn", "share_of_atoms": 0.083}], "energy_above_that_mixture_meV_per_atom": 112}, "notes_on_the_results": {"notes": ["Through its 8 F, Yb shares edges with 2 Yb and 3 Zn, and corners with 4 Yb and 4 Zn. Through its 5 F, Zn shares edges with 3 Yb, and corners with 4 Yb and 2 Zn (Zn–F–Zn 136°).", "Started from a learned potential's guess instead, DFT ends with 24 of the 24 atoms over 0.15 Å from the places that are given, by up to 0.51 Å for Yb, in a cell that is strained by up to 17%, and with other spins. That is 201 meV higher for all 24 atoms together, though on another k-mesh.", "Another structure of this formula, one built by analogy in space group I4_1/a, lies 32 meV per atom below the crystal. That structure has a formation energy of −3.316 eV per atom and 13.2 Å³ per atom, and is listed with 12 atoms in its primitive cell. On its own mesh of k-points, that structure's gap is zero in r²SCAN (a full calculation may find another magnetic order, and a gap that differs by about 1 eV).", "Against the structure on which the magnetic orders were first compared, the lowest one's relaxation shifts atoms by up to 0.06 Å.", "Any gap is under 0.05 eV. Its Fermi level lies less than 0.1 eV above a gap of about 0.6 eV, with 2 electrons between them for every 24 atoms.", "With an open 4f shell on Yb, the crystal may really have a gap: in our tests r²SCAN left none in NaYbS₂, to which HSE06 gave 2.2 eV."]}, "run_times": {"relaxation_and_ground_state": ["The learned potential PET-MAD, first guess at the structure, which DFT may not use (24 atoms): 12 s on 4 vCPUs (Intel Xeon).", "r²SCAN single point, 44 runs (spin-polarised): from 12 s (24 atoms, 72 k-points, light settings) to 11 min (24 atoms, 300 k-points) on 16 vCPUs (Intel Xeon), summing to 47 min.", "r²SCAN single point, 2 runs (24 atoms, 72 k-points, light settings): 28 to 31 s each on 4 vCPUs (Intel Xeon).", "r²SCAN relaxation, 4 runs (24 atoms, spin-polarised): from 36 s (48 k-points, 6 steps) to 2.4 min (150 k-points, 6 steps) on 16 vCPUs (Intel Xeon), summing to 6.5 min.", "r²SCAN single point with band energies (24 atoms, 300 k-points, bands at 417 k-points, spin-polarised): 3.5 min on 16 vCPUs (Intel Xeon).", "r²SCAN single point with density of states (24 atoms, 72 k-points, 576-point k-mesh for the density of states, spin-polarised): 20 min on 16 vCPUs (Intel Xeon).", "r²SCAN+SOC single point with density of states (24 atoms, 72 k-points, 576-point k-mesh for the density of states): 4.1 min on 16 vCPUs (Intel Xeon).", "Together these used 22 vCPU-hours."]}}